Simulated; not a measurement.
{"formula": "TaO(PO4)", "space_group": "P4/n", "property": "lattice thermal conductivity", "of": {"temperature_K": 600}, "method": {"name": "the phonons' Boltzmann equation with three-phonon, four-phonon and isotope scattering, and wave-like tunnelling between branches, on forces from r²SCAN", "program": "The DFT code, phono3py 4.13 and FourPhonon 1.3, with our own scripts for the force constants", "known_error": "In our test of r²SCAN near 300 K on 44 crystals that are bonded in three dimensions, it lay typically 13% above single crystals' measured values and 50% above polycrystals', and one in ten was off by a factor of 2."}, "notes": ["The crystal is taken as perfectly ordered, and any mixing of its elements on one kind of site, as in a solid solution, would usually lower the conductivity, and greatly if their masses differ widely.", "The conductivity is a mean over directions, for the perfect lattice as it is at 0 K, whether or not that survives to this temperature.", "The force constants were fitted to the forces in 100 randomly displaced supercells, with Born charges found by perturbation theory with r²SCAN.", "The strongest bonds set the cubic forces' share, which says little of a loosely held atom.", "The carriers' medians are weighted by the heat that each mode carries, and that of the free path needn't be the product of the other two. These medians follow whichever modes still carry the heat, so more scattering can raise them.", "Branches are counted from the lowest at each wavevector.", "The phonons' mesh has 539 wavevectors, and a listed mode's share of the heat is that of all its equivalent wavevectors together. The modes nearest Γ also stand for the longer waves that the mesh misses, so their shares, and those of the lowest frequencies, depend on the mesh. The four-phonon rates are sampled at random, so the lifetime and share of a mode that is scattered mostly that way can be far off.", "Tunnelling between branches is in the conductivity, and is left out of the shares of the heat and of the medians.", "The grains' walls are taken to scatter every phonon. The values by axis within one grain have the bulk crystal's tunnelling.", "An element's sites are numbered in the order in which the structure lists them.", "Wavevectors q are in the reciprocal axes of the conventional cell.", "The values leave out spin–orbit coupling.", "The remaining notes are on the crystal's structure and ground state.", "In a wide-gap oxide of Ti, V, Nb, Ta, Mo or W, the gap in r²SCAN is typically 0 to 15% below the measured edge of absorption, by our tests."], "caution": "The crystal's structure or ground state is in some doubt; see the notes after the results.", "values": {"conductivity_W_per_m_K": 5.5, "conductivity_by_axis_W_per_m_K": {"a": 5.8, "b": 5.8, "c": 4.9}, "isotopically_pure_conductivity_W_per_m_K": 5.5, "conductivity_in_100_nm_grains_W_per_m_K": 4.4, "conductivity_by_axis_within_one_100_nm_grain_W_per_m_K": {"a": 4.5, "b": 4.5, "c": 4.2}, "frequency_below_which_heat_is_carried_in_100_nm_grains_cm-1": {"50%": 107, "90%": 757}, "percent_of_heat_by_the_lowest_three_branches_in_100_nm_grains": 48, "lattice_thermal_diffusivity_mm2_per_s": 1.8, "isochoric_heat_capacity_MJ_per_m3_K": 3.02, "heat_carriers": {"median_free_path_nm": 12, "median_speed_km_per_s": 3.1, "median_lifetime_ps": 3.4, "percent_of_heat_capacity_that_carries_half_the_heat": 2.5}, "frequency_below_which_heat_is_carried_cm-1": {"50%": 91, "90%": 654}, "percent_of_heat_by_frequency_cm-1": {"0 to 100": 57, "100 to 200": 24, "200 to 300": 4, "300 to 400": 2, "400 to 500": 2, "500 to 600": 0, "600 to 700": 0, "700 to 800": 5, "over 800": 5}, "percent_of_heat_by_branch": {"1": 24, "2": 27, "3": 6, "4": 7, "5": 5, "6": 6, "7 to 42": 26}, "modes_that_carry_the_most_heat": [{"branch": 1, "at": "q = (1/7, 0, 0)", "equivalent_wavevectors": 4, "frequency_cm-1": 24, "speed_km_per_s": 3.3, "lifetime_ps": 53, "percent_of_heat": 3.9}, {"branch": 2, "at": "q = (1/7, 0, 0)", "equivalent_wavevectors": 4, "frequency_cm-1": 25, "speed_km_per_s": 3.2, "lifetime_ps": 53, "percent_of_heat": 3.6}, {"branch": 2, "at": "q = (1/7, 1/7, 1/11)", "equivalent_wavevectors": 8, "frequency_cm-1": 57, "speed_km_per_s": 4.3, "lifetime_ps": 16, "percent_of_heat": 3.1}, {"branch": 1, "at": "q = (1/7, 0, 1/11)", "equivalent_wavevectors": 8, "frequency_cm-1": 34, "speed_km_per_s": 3.0, "lifetime_ps": 28, "percent_of_heat": 3.0}, {"branch": 2, "at": "q = (1/7, 1/7, 0)", "equivalent_wavevectors": 4, "frequency_cm-1": 53, "speed_km_per_s": 4.7, "lifetime_ps": 17, "percent_of_heat": 2.1}, {"branch": 1, "at": "q = (1/7, 1/7, 0)", "equivalent_wavevectors": 4, "frequency_cm-1": 34, "speed_km_per_s": 3.3, "lifetime_ps": 30, "percent_of_heat": 1.9}, {"branch": 2, "at": "q = (0, 0, 1/11)", "equivalent_wavevectors": 2, "frequency_cm-1": 22, "speed_km_per_s": 2.8, "lifetime_ps": 63, "percent_of_heat": 1.7}, {"branch": 1, "at": "q = (0, 0, 1/11)", "equivalent_wavevectors": 2, "frequency_cm-1": 22, "speed_km_per_s": 2.8, "lifetime_ps": 63, "percent_of_heat": 1.7}], "heat_capacity_weighted_anharmonic_linewidth_percent_of_frequency": 3.1, "cubic_forces_at_classical_thermal_displacements_percent_of_harmonic": 17, "four_phonon_percent_of_heat_carrying_phonons_scattering": 20, "tunnelling_percent_of_conductivity": 7}, "structure": {"origin_choice": 2, "cell": {"a": 6.447, "c": 3.998}, "sites": [["Ta", "2c", 0.25, 0.25, 0.2677], ["P", "2a", 0.25, 0.75, 0], ["O", "2c", 0.25, 0.25, 0.7206], ["O", "8g", 0.0557, 0.738, 0.7821]], "relaxed_in": "r²SCAN", "starting_structure": "a calculated one from the Materials Project"}, "ground_state": {"method": "r²SCAN", "program": "dft", "energy_above_hull_meV_per_atom": 20, "magnetic_order": "none"}, "notes_on_the_results": {"notes": ["The conductivity would be 29% higher without four-phonon scattering, and 3% lower in the relaxation-time approximation.", "Our own correction for the longest sound waves, which phono3py's mesh samples poorly, gives 9% of the conductivity.", "Tunnelling isn't calculated again for the mean values without four-phonon scattering, with one isotope of each element and in grains, but is held at 0.39 W/(m K).", "By the fitted force constants, the lowest optical mode at Γ is 48 cm⁻¹, moving the atoms mostly perpendicular to c, with 99% of its kinetic energy on O (98% on O2); and the lowest mode of the waves that double the cell, at Z, is 57 cm⁻¹, moving the atoms mostly perpendicular to c, with 54% of its kinetic energy on Ta, 32% on O (29% on O2) and 14% on P.", "A separate calculation of its harmonic spectrum, by frozen waves, found no imaginary mode at its own wavevectors.", "The remaining notes are on the crystal's structure and ground state.", "The crystal lies 20 meV per atom above another structure of this formula, one from the Materials Project in space group Pnma."]}, "run_times": {"this_property": ["Drawing of randomly displaced supercells: 4 s on 4 vCPUs (AMD EPYC).", "r²SCAN single point, 54 runs: from 16 s (42 atoms, 2×2×2 k-mesh) to 31 s (70 atoms, 4 k-points) on 4 vCPUs (AMD EPYC), summing to 21 min.", "r²SCAN single point, 50 runs: from 8 s (56 atoms, 2×2×2 k-mesh) to 17 s (70 atoms, 10 k-points) on 16 vCPUs (AMD EPYC), summing to 10 min.", "r²SCAN DFPT permittivity and Born charges with their ground state (14 atoms, 54 k-points, further k-points of its own for the field's response): 13 s on 16 vCPUs (AMD EPYC).", "phono3py and FourPhonon, phonon Boltzmann transport with three-phonon scattering and randomly sampled four-phonon processes, after a fit of force constants to given forces (14 atoms, 539 three-phonon q-points): 3.7 min on 16 vCPUs (Intel Xeon).", "Together these used 5.1 vCPU-hours."]}}